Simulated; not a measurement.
{"formula": "Sr2Ag3Sn", "space_group": "Cm", "property": "optical response and colour of a metal", "method": {"name": "r²SCAN", "program": "dft", "known_error": "In our tests on 21 metals, its reflectance near 633 nm missed the measured one by 4 percentage points in the median, but by 19 to 28 in copper, TiN and AuAl₂, and in an earlier test by 38 in VN."}, "notes": ["The spectrum is that of independent particles, without local fields or spin–orbit coupling. The free electrons' damping isn't calculated, but taken as 0.1 eV. The transitions between bands are smeared by 0.1 eV, and their lifetimes, which would smooth peaks and dips, are left out.", "A reflectance is a flat surface's at normal incidence, and the colour is that of its mirror reflection in daylight. They and ε are means over polarisations. The film is free-standing and has that mean ε, and the sunlight is AM1.5G. The sphere is far smaller than the wavelength, and a value for a range is a mean over photon energy. The dip is the lowest clear local minimum from 390 to 750 nm, and its place is only rough.", "r²SCAN puts the filled d bands of Ag too high, so any transitions from them begin too low, in a true metal by some tenths of an eV.", "The lowest plasmon is taken as the first energy at which ε₁ rises through zero with an ε₂ under 2, or under 5 if that zero is sharp. The strongest peak of energy loss can lie far higher. Over 8 eV ε₁ often grazes zero, so the plasmon can be many eV wide, and another zero could have counted. Its energy hasn't been tested against measurement."], "values": {"unscreened_plasma_energy_of_free_electrons_eV": 2.63, "least_unscreened_plasma_energy_over_polarisations_eV": 1.89, "polarisation_of_plasmon_and_onset": "in the direction in which the crystal conducts best", "lowest_plasmon_eV": 8.95, "interband_onset_eV": null, "reflectance_percent": {"450 nm": 57, "550 nm": 61, "633 nm": 54, "650 nm": 53}, "permittivity_at_633_nm": {"ε1": -0.26, "ε2": 20}, "dip_in_reflectance": {"wavelength_nm": 660, "reflectance_percent": 53}, "interband_ε2": {"0.5 eV": 38, "0.75 eV": 38, "1 eV": 31, "1.25 eV": 27, "1.5 eV": 24, "2 eV": 21, "3 eV": 6.6, "5 eV": 4.0}, "plasmonic_quality_−ε1/ε2_at_633_nm": 0.01, "colour_CIELAB": {"L*": 82, "a*": -5, "b*": 3, "C*": 6}, "sunlight_absorbed_by_an_opaque_piece_percent": 43, "daylight_through_a_10_nm_film_percent": 25, "width_of_hyperbolic_range_eV": 0.0, "absorption_of_a_small_sphere_in_water_um2_per_um3": {"400 to 700 nm": 24, "700 to 1350 nm": 5.3}, "mean_interband_ε2_from_800_to_2500_nm": 32}, "structure": {"cell": {"a": 11.252, "b": 4.892, "c": 7.937, "beta": 133.08}, "sites": [["Sr", "2a", 0, 0, 0], ["Sr", "2a", 0.0974, 0, 0.5992], ["Ag", "2a", 0.3809, 0, 0.1815], ["Ag", "2a", 0.3846, 0, 0.5771], ["Ag", "2a", 0.708, 0, 0.0259], ["Sn", "2a", 0.7179, 0, 0.4107]], "relaxed_in": "r²SCAN", "starting_structure": "a calculated one from the Alexandria database"}, "ground_state": {"method": "r²SCAN", "program": "dft", "energy_above_hull_meV_per_atom": 31, "magnetic_order": "none"}, "notes_on_the_results": {"notes": ["The free electrons' plasma energy is 2.63 eV (3.1 along b, 2.8 perpendicular to the bc plane and 1.9 along c). The plasmon is given for light polarised in the direction in which the crystal conducts best. That polarisation's ε₁ first rises through zero at 0.42 eV, but with an ε₂ of 43 that is too damped to count as a plasmon. The lowest zero that is sharp, or has little loss, is the plasmon at 8.95 eV.", "Up to 8 eV, the mean ε₂ of the transitions between bands has a local peak of 41 at 0.6 eV. For light polarised in the direction in which the crystal conducts best, the ε₂ of the transitions between bands is already over 1 at 0.3 eV, the lowest energy that is looked at, so no onset is given. A clear window, in which it stays under 1 just above the plasmon, is looked for only where the plasmon lies under 5 eV.", "At 633 nm, by axis, ε is −4.4 + 21i along b, 0.10 + 16i at 21° from a and 3.5 + 24i at 22° from c. Depending on the polarisation, the reflectance runs from 48 to 59%, a contrast of 11 points.", "The absorption of a small sphere of it in water has no strong, clear peak between 0.5 and 5 eV, but rises to 87 μm² per μm³ by 5 eV. The sphere's plasmon needs ε₁ near −3.5 and a small ε₂.", "From 0.95 eV to 2.05 eV, ε₁ is negative for one polarisation and positive for another, and that is the widest of several such stretches. But to count as hyperbolic it has to be larger in size than ε₂ in both, and no such range is 0.05 eV wide. Within that stretch it comes nearest at 1.46 eV, where ε is −14 + 27i perpendicular to the bc plane and 11 + 20i along c."]}, "run_times": {"this_property": ["r²SCAN single point with independent-particle optics (6 atoms, 384 k-points, 96-point k-mesh for the optics, 101 bands, k·p interpolation between the k-points): 1.7 min on 4 vCPUs (AMD EPYC)."]}}